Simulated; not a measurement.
{"step": "Mo(C6H6)(CO)3* + O* → Mo(cyclo[CCHCHCHCHCH])(CO)3* + OH*", "abbreviations": {"C6H6": "benzene, C6H6"}, "face": "Mo(110)", "about": "Part of a network of reactions for the thermal atomic layer deposition of Mo on itself. The slab was cut from the crystal at rev-vdW-DF2's lattice (a = 3.149 Å), and is 6.7 Å thick, with its lowest 50% of atoms held. In rev-vdW-DF2's tests of this slab with Cl, CO and an adatom, a finer k-mesh than the energies' moved an energy of adsorption by up to 0.03 eV (1.5%), a wider cell (where the site was the same) by 0.02 eV (0.8%), and more held layers by 0.02 eV (0.9%), where the percentages are of those energies' mean size. ", "method": "Plane-wave PAW DFT in our DFT code. rev-vdW-DF2 made the structures and vibrations, from starts that learned potentials proposed, and r²SCAN+rVV10, optB88-vdW and RPBE are single points on those structures. optB88-vdW is close kin to rev-vdW-DF2, so their agreement shows little, and RPBE has no dispersion, so it binds large fragments too weakly. A star marks what is adsorbed. Each fragment is alone in its cell on a clean face, where a film that grows is crowded and rough. Energies are electronic, with no zero-point energy unless they say so. The slab is Mo100, with its lowest 50 atoms held, in a cell of 1.75 nm² by 25 Å, with a dipole correction. Its k-mesh is 2×2 shifted for structures and 3×3 for energies, which are extrapolated from a Gaussian smearing of 0.2 eV. Each energy had a search for lower electronic states. rev-vdW-DF2's also tested for a magnet, and the other methods have spin only where it found one. Wavenumbers are with the slab held still, so by the reduced mass the stretch of a bond to one of its atoms is too low, by up to about half where that atom is much the lighter. Reactants and products are each at their lowest found, and apart, from runs that aren't among those timed here. For a metal complex that any cycle doses, a whole silane, H2, O2, O3 and N2O, that is only among the forms in which it lands from the gas. Atoms count as bonded within 1.22 times the sum of their covalent radii plus 0.1 Å, and hollows of different stacking aren't told apart.", "search": "The learned potential PET-MAD began 18 scans and 40 guesses with the bonds half made, and refined the lowest, which it also tried at 24 other places. Another learned potential climbed from 32 copies of the lowest tops. DFT tried 2 of the lowest paths, and a lower one may exist. Moves between sites and conformers are taken to be faster than the step. One calculator jumped between all these structures, which is the likely cause of any warning on its trajectory's energy.", "known_errors": ["Against 15 barriers of small molecules on Ru, Rh, Ir and NiAl, derived from measurements (three are those of functionals that match molecular beams, one of them RPBE), the mean absolute error was 0.41 eV (46% of the mean size) in rev-vdW-DF2, 0.50 (55%) in r²SCAN+rVV10, 0.35 (39%) in optB88-vdW and 0.16 (18%) in RPBE. On average rev-vdW-DF2 put the 7 from the gas 0.56 eV (77%) too low, the 5 splittings on the surface 0.29 eV (31%) too low and the 3 recombinations 0.28 eV (22%) too high. In rev-vdW-DF2, 29 differences between them of over 0.2 eV (0.87 on average) were 58% off, and 86% had the right sign. So rev-vdW-DF2 missed our pass mark (0.2 eV and 25%, with differences under 50% off and 85% right in sign). RPBE met it. Trends between faces are barely tested. No measured case had a halogen, a precursor or a large ligand, or was on Mo or a silicide.", "In all 26 whole reactions that were checked against tabulated enthalpies (of metal halides, carbonyls and RuO₄), all four methods put the way from the gaseous precursor to the film too far uphill, by a mean 1.6 to 1.9 eV a molecule (47% to 57% of the mean size). Their spread doesn't show this error, and how it's shared among the steps is unknown.", "A random 162 steps were searched again on PET-MAD alone, about three times as hard and from another seed. In rev-vdW-DF2 its top was over 0.1 eV lower (about 14% of a typical barrier) in 24, and that much higher in 11. Only 10 of the lower ones were converged saddles that lead to the products, and those were at most 0.5 eV lower.", "As a test of the program alone, VASP made r²SCAN+rVV10 single points on the same structures for 1099 steps of smaller fragments without spin. Its barriers differed from our DFT code's by a mean 0.004 eV (0.6% of their mean size), and by at most 0.03."], "outcome": "The top is a saddle that was converged on DFT's forces, with a negative curvature along its mode. DFT relaxations from its two sides gave the structures before and after it. Those could stop at 0.05 eV/Å, so either may be a shelf and no true minimum.", "top_above_the_reactants_eV": {"rev-vdW-DF2": 2.45, "r²SCAN+rVV10": 2.56, "optB88-vdW": 2.55, "RPBE": 2.66, "range": "0.21 eV, 8% of their mean size (0.11 eV without RPBE)"}, "reaction_energy_eV": {"rev-vdW-DF2": 0.92, "r²SCAN+rVV10": 0.91, "optB88-vdW": 0.99, "RPBE": 1.08, "range": "0.17 eV, 17% of their mean size (0.08 eV without RPBE)", "signs": "agree"}, "rates": {"about": "By transition-state theory, at kT/h over the highest in free energy of the top and the two sides, with no tunnelling, diffusion or count of equivalent paths. Where two fragments meet, a constant is per site, and is to be multiplied by both coverages. The adsorbate's atoms vibrate harmonically on a rigid slab, with imaginary modes and those under 50 cm⁻¹ raised to that, which understates the entropy of what is loosely bound.", "°C": [200, 300, 400], "forward": {"rev-vdW-DF2_zero_point_change_to_the_top_eV": -0.26, "rev-vdW-DF2_prefactor_over_the_top_at_300_°C_per_s": "8.9e+13", "log10_rate_constant_per_s": {"rev-vdW-DF2": [-9.6, -5.4, -2.4], "r²SCAN+rVV10": [-10.7, -6.3, -3.2], "optB88-vdW": [-10.6, -6.2, -3.1], "RPBE": [-11.8, -7.2, -3.9], "range": [2.2, 1.8, 1.5], "range_without_RPBE": [1.1, 0.9, 0.8]}}, "backward": {"rev-vdW-DF2_zero_point_change_to_the_top_eV": -0.12, "rev-vdW-DF2_prefactor_over_the_top_at_300_°C_per_s": "9.8e+12", "log10_rate_constant_per_s": {"rev-vdW-DF2": [-2.1, 0.5, 2.4], "r²SCAN+rVV10": [-3.3, -0.5, 1.5], "optB88-vdW": [-2.4, 0.3, 2.2], "RPBE": [-2.5, 0.2, 2.1], "range": [1.2, 1.0, 0.9], "range_without_RPBE": [1.2, 1.0, 0.9]}}}, "in_rev-vdW-DF2": {"apart": {"Mo(C6H6)(CO)3*": "Mo to 3 Mo; C to 3 Mo (×3); O to 2 Mo (×2); O to 1 Mo", "O*": "O to 3 Mo", "Mo(cyclo[CCHCHCHCHCH])(CO)3*": "Mo to 4 Mo; C to 1 Mo (×2); C to 2 Mo (×4); C to 3 Mo (×2); O to 2 Mo", "OH*": "O to 3 Mo"}, "along_the_path": {"before": {"eV_against_the_top_on_the_structures_mesh": -1.57, "parting_C6–H7_Å": 1.11, "forming_H7–O20_Å": 3.01, "bonded": "Mo to 4 Mo; C to 2 Mo (×2); C to 3 Mo (×2); O to 2 Mo (×2); O to 3 Mo"}, "top": {"eV_against_the_top_on_the_structures_mesh": 0.0, "parting_C6–H7_Å": 1.53, "forming_H7–O20_Å": 1.21, "bonded": "Mo to 4 Mo; C to 2 Mo (×2); H to 1 Mo (×2); C to 3 Mo (×2); O to 2 Mo (×2); O to 3 Mo"}, "after": {"eV_against_the_top_on_the_structures_mesh": -0.69, "parting_C6–H7_Å": 3.13, "forming_H7–O20_Å": 0.97, "bonded": "Mo to 4 Mo; C to 2 Mo (×2); C to 3 Mo (×2); O to 2 Mo (×2); O to 3 Mo"}}, "at_the_top": {"bonds_to_the_slab_Å": {"Mo1–Mo(s)": [2.61, 2.93, 3.12, 3.15], "C6–Mo(s)": [2.22, 2.38], "H7–Mo(s)": [1.97], "C8–Mo(s)": [2.26, 2.62], "H9–Mo(s)": [2.17], "C14–Mo(s)": [2.07, 2.35, 2.36], "O15–Mo(s)": [2.12, 2.36], "C16–Mo(s)": [2.21, 2.24, 2.36], "O17–Mo(s)": [2.14, 2.48], "O20–Mo(s)": [2.14, 2.15, 2.16]}, "own_bonds_Å": {"Mo1–C2": 2.3, "Mo1–C4": 2.52, "C2–C4": 1.41, "C4–C6": 1.46, "C6–C8": 1.46, "C8–C10": 1.47, "Mo1–C12": 2.35, "C2–C12": 1.44, "C10–C12": 1.41, "Mo1–C14": 2.16, "C14–O15": 1.36, "Mo1–C16": 2.06, "C16–O17": 1.35, "Mo1–C18": 2.01, "C18–O19": 1.16, "H7–O20": 1.21}, "bader_charge_e": -3.47, "bader_charges_e": {"Mo1": 1.09, "C2": -0.12, "C4": -0.12, "C6": -0.47, "C8": -0.26, "C10": -0.12, "C12": -0.13, "C14": -0.24, "O15": -1.06, "C16": -0.19, "O17": -1.07, "C18": 0.85, "O19": -1.1, "O20": -1.12}, "work_function_eV": {"clean": 4.84, "with_it": 4.51}, "d_band_centre_of_the_bonded_atoms_when_clean_eV": -0.2, "largest_move_of_a_slab_atom_Å": 0.19, "wavenumbers_cm-1": "1365i 43 57 66 112 130 132 148 160 167 206 219 248 280 295 303 321 341 346 382 394 405 418 423 437 449 456 493 505 544 571 598 626 745 796 823 872 882 912 956 975 1003 1006 1064 1067 1110 1136 1167 1268 1332 1372 1412 1435 1536 1958 2534 3010 3015 3101 3112", "structure_Å": "Mo1 0.00 0.00 2.21; C2 -1.51 -0.54 3.87; H3 -1.52 0.13 4.72; C4 -2.42 -0.38 2.80; H5 -3.05 0.52 2.80; C6 -2.79 -1.47 1.90; H7 -4.29 -1.16 1.89; C8 -1.99 -2.68 1.98; H9 -2.52 -3.68 2.09; C10 -0.73 -2.57 2.73; H11 -0.02 -3.40 2.69; C12 -0.59 -1.64 3.79; H13 0.16 -1.81 4.57; C14 2.02 -0.22 1.47; O15 3.34 -0.12 1.81; C16 -0.68 1.82 1.53; O17 -1.26 3.00 1.83; C18 1.00 0.89 3.71; O19 1.61 1.46 4.50; O20 -5.23 -0.58 1.41; Mo(s) 1.52 -1.59 0.00; Mo(s) 0.78 1.12 -0.01; Mo(s) -1.23 -1.65 0.12; Mo(s) -2.03 0.97 0.01; Mo(s) -3.92 -1.54 0.00; Mo(s) -2.93 -4.11 0.00; Mo(s) 3.39 1.08 0.06; Mo(s) 4.35 -1.48 0.16; Mo(s) -0.20 3.60 0.06; Mo(s) -2.94 3.61 0.11; Mo(s) -6.67 -1.49 0.10; Mo(s) -4.82 1.07 0.07"}}, "notes": ["Whatever has over nine atoms other than H is in a wider cell than the rest. Each energy is taken against its own cell's clean slab."], "doubts": ["Some of these results are doubtful; see the notes after them."], "notes_on_the_results": {"doubts": ["Mo(cyclo[CCHCHCHCHCH])(CO)3* has a ring that lies on the slab, and holds its Mo by only one carbon, so it's well on the way to splitting."]}, "run_times": ["a search for a fragment's poses with the learned potential PET-MAD (119 atoms): 2,247 s on 16 vCPUs (AMD EPYC).", "a search for a step's saddles with the learned potential PET-MAD (120 atoms): 2,858 s on 16 vCPUs (Intel Xeon).", "rev-vdW-DF2 search for a saddle and its ends in our DFT code, with the learned potential PET-MAD choosing the steps, 2 runs (120 atoms): 600 to 2,546 s each on 16 vCPUs (AMD EPYC).", "rev-vdW-DF2 relaxation of a slab in our DFT code (100 atoms): 112 s on 16 vCPUs (AMD EPYC).", "rev-vdW-DF2 single point on a slab in our DFT code, with a search for lower electronic states, 3 runs (100 to 120 atoms): 64 to 1,037 s each on 16 vCPUs (AMD EPYC).", "r²SCAN+rVV10 single point on a slab in our DFT code, with a search for lower electronic states, 2 runs (100 to 120 atoms): 253 to 386 s each on 16 vCPUs (AMD EPYC).", "optB88-vdW single point on a slab in our DFT code, with a search for lower electronic states, 2 runs (100 to 120 atoms): 78 to 172 s each on 16 vCPUs (AMD EPYC).", "RPBE single point on a slab in our DFT code, with a search for lower electronic states, 2 runs (100 to 120 atoms): 63 to 156 s each on 16 vCPUs (AMD EPYC).", "searches for saddles and their ends with a learned potential, and not DFT (120 atoms): 18 s on one shared H100.", "rev-vdW-DF2 force constants of an adsorbate by finite differences in our DFT code, 4 runs (120 atoms): 1,228 to 1,859 s each on 16 vCPUs (AMD EPYC)."]}